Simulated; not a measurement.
{"formula": "MnCu4Zn", "space_group": "P4/mmm", "property": "relaxed structure and formation energy", "method": {"name": "r²SCAN", "program": "dft", "known_error": "On magnetic metals in our tests, it missed measured formation enthalpies by 0.08 eV per atom and volumes by 2% on average. Its competing phases and elements may have used any of our builds. Put on one zero, their energies agreed within 0.13 meV per atom in nine of ten, but about one magnetic run in fifty ended in another state."}, "notes": ["A learned potential took the relaxation's first steps, and DFT finished it. No distortion of lower symmetry was looked for, except any that an order of spins or orbitals brings, so the crystal may be unstable against one.", "The hull is built from a list of measured and predicted phases of these elements, in the same method. Most of those were relaxed by a learned potential and then loosely by DFT, which in a few left the potential's cell as it was.", "In our tests the cohesive energies of 22 transition metals missed by 0.4 eV per atom on average, and a compound carries its elements' errors in proportion.", "The states at the Fermi level are averaged over about 0.1 eV.", "A label such as Cu1 counts that element's sites, in the structure's order.", "The formation energy is relative to antiferromagnetic δ-Mn (lower in r²SCAN than its usual form), fcc Cu and hcp Zn.", "Our list of phases has no other structure of this formula, so none was compared.", "r²SCAN can give a metal moments that are too large, or that the real one lacks, and can choose the wrong order."], "structure": {"cell": {"a": 3.017, "c": 8.155}, "sites": [["Mn", "1a", 0, 0, 0], ["Cu", "2g", 0, 0, 0.3333], ["Cu", "2h", 0.5, 0.5, 0.1724], ["Zn", "1d", 0.5, 0.5, 0.5]], "relaxed_in": "r²SCAN", "before_relaxation": {"source": "a calculated one from the Alexandria database", "space_group": "P4/mmm", "cell": {"a": 3.018, "c": 8.392}, "sites": [["Mn", "1a", 0, 0, 0], ["Cu", "2g", 0, 0, 0.3305], ["Cu", "2h", 0.5, 0.5, 0.1681], ["Zn", "1d", 0.5, 0.5, 0.5]]}}, "values": {"formation_energy_eV_per_atom": -0.042, "energy_above_hull_meV_per_atom": 38, "cohesive_energy_eV_per_atom": 3.42, "band_gap_eV": 0.0, "states_at_fermi_level_per_eV_per_atom": 0.28, "unenhanced_sommerfeld_coefficient_mJ_per_K2_per_mol_of_atoms": 0.66, "density_g_per_cm3": 8.38, "volume_Å3_per_atom": 12.37, "magnetic_order": "antiferromagnetic", "kind_of_order_is_decided_in_this_method": true, "net_moment_μB_per_formula_unit": 0.0, "dimensions_of_bonding": 3, "is_polar": false, "nearest_neighbours_Å": {"Cu–Cu": 2.5, "Cu–Zn": 2.53, "Mn–Cu": 2.56}, "neighbours": {"Mn": "10 Cu (8 at 2.56 and 2 at 2.72 Å) and 4 Mn at 3.02 Å", "Cu1": "5 Cu (4 at 2.50 and 1 at 2.72 Å), 4 Zn at 2.53 Å and 1 Mn at 2.72 Å", "Cu2": "5 Cu (4 at 2.50 and 1 at 2.81 Å), 4 Mn at 2.56 Å and 1 Zn at 2.67 Å", "Zn": "10 Cu (8 at 2.53 and 2 at 2.67 Å)"}, "shortest_distances_of_other_pairs_Å": {"Zn–Zn": 3.02}, "lowest_mixture_of_other_formulas": [{"formula": "Cu3Zn", "space_group": "Pm-3m", "share_of_atoms": 0.667, "formation_energy_eV_per_atom": -0.076, "structure_is_by_analogy": true}, {"formula": "Mn2Cu", "space_group": "I4/mmm", "share_of_atoms": 0.214, "formation_energy_eV_per_atom": -0.118, "structure_is_from": "our own calculations"}, {"formula": "MnCu4", "space_group": "I4/m", "share_of_atoms": 0.119, "formation_energy_eV_per_atom": -0.036, "structure_is_by_analogy": true}], "energy_above_that_mixture_meV_per_atom": 38}, "run_times": {"relaxation_and_ground_state": ["The learned potential PET-OMat, first guess at the structure, which DFT may not use (6 atoms): 16 s on 4 vCPUs (AMD EPYC).", "r²SCAN single point, 10 runs (spin-polarised): from 10 s (6 atoms, 128 k-points) to 36 s (12 atoms, 400 k-points, light settings) on 4 vCPUs (Intel Xeon), summing to 3.9 min.", "r²SCAN single point, 5 runs (spin-polarised): from 16 s (12 atoms, 300 k-points, light settings) to 54 s (24 atoms, 192 k-points, light settings) on 16 vCPUs (Intel Xeon), summing to 2.1 min.", "r²SCAN relaxation (6 atoms, 486 k-points, spin-polarised, 5 steps): 27 s on 4 vCPUs (Intel Xeon).", "r²SCAN relaxation, 3 runs (12 atoms, spin-polarised): from 18 s (256 k-points, 6 steps) to 34 s (243 k-points, 10 steps) on 16 vCPUs (Intel Xeon), summing to 73 s.", "r²SCAN single point with band energies (12 atoms, 576 k-points, bands at 169 k-points, spin-polarised): 39 s on 16 vCPUs (Intel Xeon).", "Together these used 82 vCPU-minutes."]}}